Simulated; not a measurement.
{"subject": "Segregation of Mo in place of Al to the coincidence interface of NiAl(110) with O-terminated α-quartz SiO2(0001)", "series": ["Guests in place of Al at the coincidence interface of NiAl(110) with O-terminated α-quartz SiO2(0001), in which the guest changes", "Mo in place of Al at the interfaces of NiAl (CsCl type), in which the other material or the faces that meet changes"], "method": "Plane-wave PAW r²SCAN, at a cutoff of 540 eV, with no spin–orbit coupling, zero-point energy or entropy. The periodic cell has 320 sites and one guest for every 1.74 nm² of the interface, 8.6 Å from its images. Its size is fixed, and its second interface, whose atoms are held, is 12.1 Å away across the NiAl. The learned potential PET-MAD proposed forms at the interface from 118 starts. r²SCAN relaxed 9 of those forms, mostly the likeliest to be lowest. The perfect crystal, in a cell of 128 sites, was searched likewise. Throughout, the perfect crystal included, the guest replaces one Al atom. It may prefer another sort of site, which isn't compared here. A guest beside a vacancy wasn't tried, and a large one may lie lower there. Nor was it tried on the sites of the SiO2 or inside that, where it may lie lower. Relaxations ran to 0.015 eV/Å, looser than the program's default, on 2 k-points with a Gaussian smearing of 0.25 eV. Each energy is a single point on 14 k-points, at a smearing of 0.15 eV, with a search for lower electronic states, extrapolated to no smearing. In those the program solves a few k-points and interpolates to the rest, which isn't its default, and the search's trials take a coarser mesh. The other cells' meshes are about as dense. The other methods are such single points on r²SCAN's lowest structures, scaled to their own volume of NiAl: PBEsol (510 eV, lengths × 0.9993) and RPBE (510 eV, lengths × 1.0186). Neighbours are an element's atoms up to 1.25 times as far as its nearest. A Bader charge is left out where the program warned that the basins are ill-defined. A segregation energy is a form's energy less that of the guest's lowest form in the perfect crystal, so a negative one means that the interface binds it. Whether the guest would dissolve or precipitate isn't tested.", "known_errors": "In our tests on 6 cases at interfaces, twice the area moved the lowest segregation energy by 0.04 eV on average (8% of the mean size, and at most 0.11 eV), and the change in the work of separation by 0.07 eV on average (8% of the mean size, and at most 0.18 eV). Harder searches on other potentials found a form over 0.05 eV lower, in the bulk or at the interface, in none of 20 random cases, and on the faces in 4 of 20. None of those tests had a compound wire or SiO2. ", "lab_check": "Too few measurements could be compared to pass or fail our segregation energies at interfaces. Against the only one, a loosely measured enthalpy at Al's interface with Al₂O₃, r²SCAN bound the guest too weakly, by 57% of the measured size.", "clean_interface": {"method": "r²SCAN", "surface_cells_of_wire_and_partner": [15, 8], "angle_between_their_shortest_lattice_vectors_deg": 30.0, "wire_strain_percent": 0, "partner_principal_strains_percent": [2.9, 0.8], "wire_thickness_A": 12.1, "partner_thickness_A": 10.9, "wire_atoms_in_a_full_layer": 30, "wire_atoms_added_at_the_interface": 4, "wires_outer_layers": [{"atoms": 5, "spacing_from_the_partners_first_layer_A": 0.46}, {"atoms": 29, "spacing_from_the_partners_first_layer_A": 2.39}], "pairs_across_the_interface": {"Al-O": {"shortest_A": 1.72, "within_2.24_A": {"pairs_per_nm2": 14.4, "mean_A": 1.88}}, "Al-Si": {"shortest_A": 2.82}, "Ni-O": {"shortest_A": 2.18, "within_2.28_A": {"pairs_per_nm2": 1.1, "mean_A": 2.21}}, "Ni-Si": {"shortest_A": 3.21}}, "work_of_separation_J_m2": 5.68, "parted_face": "The faces keep the interface's own arrangement or number of atoms, so they aren't both perfect.", "work_of_adhesion_against_a_perfect_face_J_m2": 5.0, "work_of_parting_one_layer_within_the_wire_J_m2": 3.37, "bonds_that_the_partners_bare_face_formed_A": {"O-O": [1.44, 1.61, 1.61, 1.61, 1.61, 1.62, 1.62]}, "partner": "Every layer of it has distorted, by 0.31 to 1.19 Å.", "found_by": "learned potentials' searches over translations and the number of the wire's formula units, with the lowest forms relaxed in r²SCAN. The orientation and termination were chosen, and the interface was kept sharp.", "antisites": "The clean interface already has Ni on sites of the crystal's Al (1.3 to 1.6 Å from the plane). Sites here are named by their atoms in the clean cell. So a guest or vacancy in such an atom's place is really on the other sublattice, and its binding includes that antisite's removal, while the other element in its place restores the crystal's order."}, "in_the_perfect_crystal": [{"form": "in place of Al", "r²SCAN": {"site_without_the_guest": {"neighbours": "8 Ni at a mean 2.48 Å and 6 Al at a mean 2.86 Å", "Voronoi_volume_A3": 11.7}, "guest_to_neighbours_A": {"Ni": [2.5, 2.5, 2.5, 2.5, 2.5, 2.5, 2.5, 2.5], "Al": [2.88, 2.88, 2.88, 2.88, 2.88, 2.88]}, "guest_Voronoi_volume_A3": 12.0, "largest_move_of_the_host_A": 0.02, "guest_Bader_charge_e": 0.45, "guest_Hirshfeld_moment_muB": 0.35}, "PBEsol": {"guest_Hirshfeld_moment_muB": 0.0}, "RPBE": {"guest_Hirshfeld_moment_muB": 0.0}}], "at_the_interface": [{"form": "in place of Al, 3.5 Å from the plane", "such_places_per_nm2": 0.57, "r²SCAN": {"site_without_the_guest": {"neighbours": "9 Ni at a mean 2.48 Å and 4 Al at a mean 2.85 Å", "Voronoi_volume_A3": 11.3}, "guest_off_that_site_A": 0.32, "guest_to_neighbours_A": {"Ni": [2.37, 2.41, 2.46, 2.53, 2.55, 2.55, 2.58, 2.6, 2.63, 2.65], "Al": [2.93, 2.94, 2.99, 3.0, 3.32]}, "guest_Voronoi_volume_A3": 11.9, "largest_move_of_the_host_A": 0.53, "guest_Bader_charge_e": 0.68, "guest_Hirshfeld_moment_muB": 0.0, "segregation_energy_eV": -0.66}, "PBEsol": {"guest_Hirshfeld_moment_muB": 0.0}, "RPBE": {"guest_Hirshfeld_moment_muB": 0.0}}, {"form": "in place of Al, 3.3 Å from the plane", "such_places_per_nm2": 0.57, "r²SCAN": {"site_without_the_guest": {"neighbours": "8 Ni at a mean 2.44 Å and 6 Al at a mean 2.92 Å", "Voronoi_volume_A3": 11.5}, "guest_to_neighbours_A": {"Ni": [2.3, 2.4, 2.47, 2.48, 2.52, 2.52, 2.6, 2.61], "Al": [2.84, 2.88, 2.91, 2.92, 2.96, 3.06]}, "guest_Voronoi_volume_A3": 12.0, "largest_move_of_the_host_A": 0.17, "guest_Bader_charge_e": 0.51, "guest_Hirshfeld_moment_muB": 0.0, "segregation_energy_eV": -0.62}}, {"form": "in place of Al, 3.3 Å from the plane", "such_places_per_nm2": 0.57, "r²SCAN": {"site_without_the_guest": {"neighbours": "9 Ni at a mean 2.49 Å and 5 Al at a mean 2.92 Å", "Voronoi_volume_A3": 11.5}, "guest_to_neighbours_A": {"Ni": [2.36, 2.44, 2.49, 2.49, 2.5, 2.52, 2.52, 2.59, 2.61], "Al": [2.83, 2.9, 2.96, 2.99, 3.06]}, "guest_Voronoi_volume_A3": 11.9, "largest_move_of_the_host_A": 0.16, "guest_Bader_charge_e": 0.59, "guest_Hirshfeld_moment_muB": 0.0, "segregation_energy_eV": -0.54}}, {"form": "in place of Al, 3.2 Å from the plane", "such_places_per_nm2": 0.57, "r²SCAN": {"site_without_the_guest": {"neighbours": "8 Ni at a mean 2.46 Å and 6 Al at a mean 2.91 Å", "Voronoi_volume_A3": 11.6}, "guest_to_neighbours_A": {"Ni": [2.38, 2.4, 2.45, 2.46, 2.5, 2.52, 2.6, 2.6], "Al": [2.82, 2.86, 2.9, 2.97, 3.0, 3.05]}, "guest_Voronoi_volume_A3": 12.0, "largest_move_of_the_host_A": 0.11, "guest_Bader_charge_e": 0.5, "guest_Hirshfeld_moment_muB": 0.0, "segregation_energy_eV": -0.5}}, {"form": "in place of Al, 3.3 Å from the plane", "such_places_per_nm2": 0.57, "r²SCAN": {"site_without_the_guest": {"neighbours": "8 Ni at a mean 2.49 Å and 5 Al at a mean 2.94 Å", "Voronoi_volume_A3": 13.0}, "guest_to_neighbours_A": {"Ni": [2.33, 2.45, 2.5, 2.52, 2.53, 2.55, 2.59, 2.64], "Al": [2.79, 2.95, 2.99, 3.0, 3.01]}, "guest_Voronoi_volume_A3": 13.3, "largest_move_of_the_host_A": 0.47, "guest_Bader_charge_e": 0.55, "guest_Hirshfeld_moment_muB": 0.0, "segregation_energy_eV": -0.47}}, {"form": "in place of Al, 1.1 Å from the plane", "such_places_per_nm2": 0.57, "r²SCAN": {"site_without_the_guest": {"neighbours": "1 O at a mean 2.22 Å, 7 Ni at a mean 2.58 Å and 5 Al at a mean 3.10 Å", "Voronoi_volume_A3": 13.8}, "guest_to_neighbours_A": {"O": [2.29], "Ni": [2.45, 2.48, 2.51, 2.57, 2.59, 2.6, 2.63], "Al": [2.99, 3.06, 3.07, 3.1, 3.13]}, "guest_Voronoi_volume_A3": 13.5, "largest_move_of_the_host_A": 0.11, "guest_Bader_charge_e": 0.76, "guest_Hirshfeld_moment_muB": 0.0, "segregation_energy_eV": -0.42}}, {"form": "in place of Al, 1.3 Å from the plane (the roomiest site)", "such_places_per_nm2": 0.57, "r²SCAN": {"site_without_the_guest": {"neighbours": "7 Ni at a mean 2.51 Å, 4 Al at a mean 2.99 Å and 2 O at a mean 3.17 Å", "Voronoi_volume_A3": 15.5}, "guest_to_neighbours_A": {"Ni": [2.42, 2.49, 2.49, 2.49, 2.52, 2.53, 2.56], "Al": [2.94, 2.95, 3.01, 3.18], "O": [2.96, 3.21]}, "guest_Voronoi_volume_A3": 15.3, "largest_move_of_the_host_A": 0.2, "guest_Bader_charge_e": 0.62, "guest_Hirshfeld_moment_muB": 0.49, "segregation_energy_eV": -0.07}}, {"form": "in place of Al, 0.8 Å from the plane, towards the SiO2 (the tightest site)", "such_places_per_nm2": 0.57, "r²SCAN": {"site_without_the_guest": {"neighbours": "4 O at a mean 1.91 Å", "Voronoi_volume_A3": 9.9}, "guest_to_neighbours_A": {"O": [1.96, 2.04, 2.24, 2.31], "Ni": [2.3, 2.74]}, "guest_Voronoi_volume_A3": 12.0, "largest_move_of_the_host_A": 0.44, "guest_Bader_charge_e": 1.34, "guest_Hirshfeld_moment_muB": 1.8, "segregation_energy_eV": 1.27}}], "lowest_form": {"segregation_energy_eV": {"r²SCAN": -0.66, "PBEsol": -0.56, "RPBE": -0.62}, "agreement": "The methods agree on the sign. In r²SCAN, PBEsol and RPBE the interface binds the guest. They span 0.10 eV, or 15% of the largest."}, "cohesion": {"method": "The cell is parted between its two materials by 13 Å of vacuum, with a dipole correction, and relaxed. The change in the work of separation is the guest's energy on the faces less that in its lowest form at the interface (Rice and Wang's measure), so a positive one strengthens it and a negative one embrittles it. This is ideal brittle parting, with no plasticity, and it matters only as far as the guest gathers there. r²SCAN relaxed 3 of the potential's forms on the faces. The two materials stay joined at the cell's second interface.", "lab_check": "This sort missed its lab check, of the sign of a guest's effect on adhesion. With the guest in the lowest form that counted on either face, r²SCAN (in some cases r²SCAN+rVV10) had the right sign in 12 of 13 cases where it lowers a measured adhesion, and in 6 of 11 where it raises one (3 of 11 before we found values on oxides' faces unsound, and stopped counting them). With the guest kept on the wire's face those were 9 of 13 and 9 of 11. Most of the measurements are loose, and a bare face can be far more reactive than a real one.", "doubts": ["The bare oxygen-rich face is far more reactive than a real one, and the lowest way of pairing its oxygens wasn't searched for.", "Some of these results are doubtful; see the notes after them."], "with_the_guest_on_the_face_of_the_wire": {"form": "in place of Al, 1.7 Å beneath the outermost plane of the face of NiAl", "r²SCAN": {"site_without_the_guest": {"neighbours": "6 Ni at a mean 2.50 Å and 6 Al at a mean 2.90 Å", "Voronoi_volume_A3": 16.2}, "guest_to_neighbours_A": {"Ni": [2.53, 2.56, 2.59, 2.61, 2.61, 2.66], "Al": [2.55, 2.69, 2.84, 2.87, 2.95, 3.01]}, "guest_Voronoi_volume_A3": 15.6, "largest_move_of_the_host_A": 0.32, "guest_Bader_charge_e": 0.02, "guest_Hirshfeld_moment_muB": 0.95, "change_in_work_function_eV": -0.02, "segregation_energy_eV": -0.7}, "PBEsol": {"guest_Hirshfeld_moment_muB": 0.01}, "RPBE": {"guest_Hirshfeld_moment_muB": 0.62}, "change_in_work_of_separation_eV_per_guest": {"r²SCAN": -0.04, "PBEsol": 0.05, "RPBE": 0.1}, "at_this_coverage": {"r²SCAN": {"J_m2": 0.0, "percent_of_the_clean_work": -0.1}}, "agreement": "In RPBE it raises the work of this parting, which may not be the easiest. In r²SCAN and PBEsol the value is within 0.05 eV of zero. They span 0.14 eV, or 140% of the largest."}, "with_the_guest_on_the_face_of_the_other_material": "No value is given. That parting may be the easier one.", "notes_on_the_results": {"doubts": ["In r²SCAN, PBEsol and RPBE, on the faces, the cell without the guest is magnetic, and the guest can change its moments.", "The clean NiAl parts more easily within itself, so this isn't where the joint would break, and its own atoms may also gain by staying on the other face.", "So its faces are metastable, and the value of a guest that disturbs them is unsure by up to about 1.0 eV."]}}, "structure": {"about": "The lowest form at the interface, relaxed in r²SCAN, in Å, from the guest outwards. The interface is normal to z.", "cell": [[8.591, 0.0, 0.0], [0.0, 20.248, 0.0], [-0.206, -1.118, 22.998]], "atoms": "Mo 0.00 0.00 0.00; Ni 1.74 0.14 1.61; Ni 0.07 -1.84 1.56; Ni -1.73 -0.06 1.74; Ni -1.46 2.05 -0.27; Ni -1.60 -1.98 -0.14; Ni 1.52 2.04 -0.16; Ni 1.64 -1.99 -0.22; Ni -1.40 0.03 -2.19; Ni 1.42 -0.02 -2.22; Ni -0.08 1.95 1.79; Al -2.92 0.05 -0.28; Al 0.00 -2.00 -2.15; Al 0.03 2.02 -2.20; Al 2.97 0.01 -0.36; Al 0.12 -0.03 3.32; Al -0.05 -3.91 -0.01; Al -2.81 2.09 1.86; Al 2.85 -1.92 2.02; Al 0.03 4.02 -0.23; Al -2.84 -2.09 2.06; Al 2.78 2.23 2.10; Al -2.86 -2.02 -2.22; Al 2.86 2.03 -2.23; Al -2.87 2.05 -2.24; Al 2.93 -2.03 -2.24; O -1.50 -0.41 3.96; Al 0.02 -0.01 -4.29; Ni 4.25 0.07 1.70; Ni 1.52 -3.98 1.69; Ni -1.41 4.09 1.62; Ni 1.34 4.13 1.73; Ni -4.25 -2.09 -0.02; Ni 4.27 2.09 -0.18; Ni -1.39 -4.04 -2.12; Ni 1.43 -4.03 -2.12; O 1.07 -0.51 4.69; Ni 1.48 4.07 -2.19; Ni -1.41 4.11 -2.22; Ni -4.27 0.02 -2.38; Ni -1.40 2.02 -4.23; Ni 1.43 2.02 -4.24; Ni -1.38 -2.03 -4.28; Ni 1.43 -2.04 -4.26; Al -2.81 -4.08 -0.09; Al -2.87 4.08 -0.25; Al 2.87 4.10 -0.13; Al 2.93 -4.06 -0.16; Al -0.43 3.47 3.68; Al -2.81 -0.03 -4.32; O 2.60 -2.53 3.68; Al 2.84 -0.03 -4.33; O 2.78 2.05 4.03; Al 3.84 0.60 3.94; O -2.91 -3.27 3.43; Si -2.08 0.53 5.14; Si 2.10 -1.69 4.94; O -0.85 1.53 5.53; Al 0.02 4.05 -4.21; Al 0.02 -4.04 -4.23; O -3.36 1.35 4.67; O 1.03 3.95 4.50; Ni -4.20 4.12 1.71; Ni 1.38 -5.99 0.07; Ni -1.37 -6.07 -0.02; Ni -4.28 -4.16 1.80; Ni -4.24 -4.06 -2.15; Ni -1.46 6.09 -0.18; Ni 4.26 4.06 -2.18; Ni 1.52 6.11 -0.08; Al -0.03 6.09 1.75; Ni 4.27 2.00 -4.24; O -0.93 -3.52 5.21; Al 0.04 -6.04 -2.04; Ni -4.25 -2.04 -4.32; Si 2.19 3.09 5.17; O 3.48 -0.69 5.35; Al 0.02 -6.03 2.28; Al 0.06 6.09 -2.15; Al -2.79 -4.05 -4.20; Al 2.87 -4.04 -4.18; Al -2.87 4.04 -4.19; Si -2.10 -4.31 4.39; O -1.62 4.12 4.78; Al 2.86 4.04 -4.24; O -1.47 -5.44 3.34; Al -0.01 2.05 -6.23; Ni -1.35 -0.02 -6.44; Al 0.05 -2.05 -6.30; Ni 1.37 0.00 -6.50; O 1.53 -2.72 6.06; O -2.61 -0.39 6.38; O 1.59 2.19 6.39; Al -2.80 -6.06 -2.07; Al 2.87 -6.06 -2.05; Al 2.87 -6.07 2.04; Si 0.09 1.78 6.84; Al -2.77 -6.17 2.06; Al 2.88 6.11 -2.11; Al -2.89 6.10 -2.15; Al -2.77 6.16 2.18; Al -2.88 2.00 -6.17; Al 2.96 6.06 2.32; Al 2.85 2.01 -6.25; Al -2.83 -2.06 -6.34; Al 2.90 -2.07 -6.30; Si 0.05 -3.27 6.50; Ni -4.23 -6.06 -0.03; Ni 1.41 -6.05 -4.08; Ni -1.35 -6.09 -4.08; Ni -4.29 6.13 -0.02; Ni -1.42 6.08 -4.14; Ni 1.49 6.08 -4.20; O 1.60 -6.53 3.41; Ni -1.44 4.05 -6.24; Ni 1.41 4.09 -6.30; Ni 1.41 -4.07 -6.36; Ni 4.32 -0.04 -6.37; O 0.11 0.42 7.68; Ni -1.31 -4.08 -6.46; O 3.34 4.08 5.72; O -0.54 -2.18 7.54; Si -2.02 5.58 5.20; Si -4.18 -0.57 6.76; O -2.38 6.57 3.96; Al 0.05 -8.07 -0.11; O -3.07 -5.13 5.44; Al 0.07 8.11 -0.19; O -0.59 2.97 7.69; O 3.21 6.60 4.03; Ni 1.39 8.06 1.85; Ni -1.34 -8.14 1.74; Ni -4.24 -6.07 -4.05; Ni -1.34 8.17 1.67; Ni -1.37 -8.09 -2.07; Ni -1.60 2.10 -8.05; Ni 1.45 -8.09 -2.11; Ni -1.40 8.09 -2.14; Ni 4.26 6.07 -4.13; Ni 1.42 -8.18 1.81; Ni 1.40 2.25 -8.10; Ni 1.48 8.13 -2.15; Si -0.24 -0.92 8.50; Ni 4.31 3.99 -6.24; Al -2.82 -8.09 -0.10; Al 2.86 -8.08 -0.08; O 3.89 0.67 7.63; Ni 4.34 -4.10 -6.19; Ni 1.56 -2.05 -8.20; Ni -1.39 -2.19 -8.20; O 2.97 -5.89 5.54; Al -2.85 8.12 -0.14; Al -0.01 6.11 -6.09; O 0.18 -4.70 7.24; Al 2.86 8.17 -0.07; Al 0.01 0.21 -8.67; O -0.72 6.57 5.65; Al 0.04 -6.10 -6.22; O 4.13 -1.96 7.45; Al -0.76 7.81 4.00; Al -2.80 -0.02 -8.39; Al 2.86 0.08 -8.41; Si 2.12 -7.11 4.89; O -3.10 5.51 6.40; Al 2.87 -6.08 -5.97; Al -2.74 -6.11 -6.04; Al -2.90 6.04 -6.05; O -3.73 3.16 7.58; O 1.05 8.01 4.02; Al 0.06 -8.11 -4.13; Al 0.03 8.10 -4.19; Al 2.95 6.10 -6.27; Si -4.28 4.52 6.91; Ni -4.29 -8.09 1.76; Si 2.32 7.60 4.90; Ni -4.25 8.13 1.74; Ni -4.27 -8.06 -2.06; Al -0.16 4.20 -8.37; O 0.78 -7.43 5.72; Ni 4.35 2.06 -8.09; Ni 4.30 8.14 -2.10; Al -2.80 -8.10 -4.09; Al 2.87 -8.09 -4.07; O 1.09 -1.16 9.39; Al -2.85 8.11 -4.13; Ni 4.27 -1.95 -8.31; Al 2.90 8.10 -4.15; O -1.57 -0.70 9.41; Si -4.27 -5.68 6.41; O 0.20 5.49 7.84; O 1.77 7.01 6.32; Si -0.33 4.21 8.67; Al 2.91 4.16 -8.28; Si 0.29 6.80 6.93; Si -4.24 1.95 8.52; Al -2.91 -4.14 -8.30; O 4.06 -4.58 7.57; Al 0.07 -4.38 -8.72; Al 2.98 -4.22 -8.29; Al -2.97 4.22 -8.31; O -0.57 -1.01 -9.84; Si 4.12 -3.23 8.43; O 0.61 1.47 -9.85; O -2.97 1.54 9.42; Ni 1.30 6.03 -8.00; O 3.02 -8.42 4.81; Si -0.29 -5.74 8.38; Ni -1.50 6.20 -7.91; O 3.09 2.42 9.40; Ni 1.42 -10.09 -0.16; Ni -1.41 -10.12 -0.13; Ni -1.29 -8.09 -6.10; Ni 1.72 -6.22 -7.95; O 2.80 -3.15 9.35; O -3.11 -3.12 9.30; Al 0.07 -10.12 1.94; O 3.56 5.40 8.04; Ni 1.55 8.09 -6.22; Ni -1.51 8.11 -6.22; Al 0.02 10.12 -2.16; Ni 1.47 -8.14 -6.23; Ni -1.63 -6.23 -8.14; O -1.60 -8.57 5.71; O 0.75 -3.22 -9.90; O 3.52 1.13 -9.78; O 0.81 3.80 9.73; O -1.04 9.25 4.88; Si -0.31 -8.20 6.61; O -3.46 -0.78 -9.94; Si -2.12 0.53 10.32; O -0.73 -7.16 7.76; O -1.72 4.59 9.39; O -1.61 -5.22 9.14; Si 2.16 -1.98 10.27; Ni 2.89 -10.15 1.77; Al -2.87 -10.11 2.14; Al -2.81 10.14 -2.13; Al 2.89 10.15 -2.13; Ni 4.34 -6.20 -7.75; O -3.98 -7.09 7.16; O -0.33 3.96 -10.10; Ni 4.27 -8.08 -5.97; Ni -4.22 -10.08 -0.15; O -0.79 1.24 10.87; O 3.20 9.02 5.41; Si 0.25 -2.00 -10.84; Ni 1.43 10.10 -4.18; Ni -1.40 10.11 -4.21; Ni 4.34 8.14 -6.11; Si 2.08 3.13 10.44; Al 3.51 -9.81 3.93; O 0.93 -5.90 9.40; O -3.26 -9.87 4.01; Ni -3.88 6.69 -8.02; Si -2.16 -4.10 10.15; O -0.20 8.10 7.74; Si 0.35 2.73 -10.87; O 4.25 -3.89 -9.65; O 3.41 -1.10 10.80; O -0.89 -3.42 10.87; O 4.20 4.52 -9.62; O -0.38 -5.64 -9.93; Al 0.07 8.16 -8.10; Si -2.20 -10.01 5.26; O 1.62 -1.38 -11.41; Si -4.11 0.38 -10.88; Al -0.03 -8.27 -8.26; Ni -4.22 10.14 -4.12; Ni -2.84 -8.28 -7.85; Si 3.83 6.78 8.83; O -2.85 1.22 -11.43; Al 0.00 10.09 -6.21; O 3.98 8.07 7.84; O -3.04 9.60 6.49; O 0.28 -9.55 7.29; O 1.80 3.13 -11.50; Si -2.39 5.58 10.47; Al 3.12 -8.24 -8.35; Al 2.69 7.99 -8.74; Al 2.95 10.15 -6.02; O 2.48 7.04 9.70; Al -2.81 10.17 -6.23; O 1.07 7.40 -9.72; O -3.41 6.63 9.74; Si 4.02 9.35 6.88; O 2.95 -7.58 9.21; Si 4.12 -8.18 8.27; O 2.81 4.34 11.21; Si 2.05 -6.70 10.23; Al -2.52 8.54 -8.69; Al -3.44 -6.97 -9.75; O -3.09 -4.70 11.30; O 2.95 -5.55 10.96; O 3.51 -9.53 7.57; Si -4.08 -4.51 -11.17; Si 0.04 9.56 8.41; O 3.80 7.13 -9.87; Si 4.14 5.78 -10.68; Si 0.12 -6.85 -10.90; Ni 1.66 10.06 -7.90; O 0.28 -8.17 -9.99; O -1.15 6.31 11.21; O -3.18 -8.58 9.15; O -0.91 8.84 -9.57; O -3.60 -6.02 -11.15; O -3.02 5.88 -11.42; Ni 4.15 9.82 -7.99; O 1.38 9.45 9.32; Si 0.03 8.18 -10.75; Si 1.95 8.40 10.40; O 3.95 -8.32 -10.08; O -1.19 -8.22 10.91; O 1.32 -7.62 11.34; Si -2.14 -9.29 10.16; O -1.24 -10.34 9.31; O 0.74 8.08 11.42; O -3.48 9.55 -9.83; O 3.23 9.01 11.14; O -2.95 -10.14 11.28; Si -4.00 10.65 -10.88"}, "run_times": ["relaxations with the learned potential PET-MAD, which propose the guest's sites, 3 runs (128 to 320 atoms): 44 to 1,679 s each on 16 vCPUs (AMD EPYC, Intel Xeon).", "r²SCAN relaxation, 2 runs (128 atoms): 140 to 159 s each on 8 vCPUs (AMD EPYC, AMD EPYC 9755).", "r²SCAN single point, with a search for lower electronic states, in the DFT code, 13 runs (128 to 320 atoms): 41 to 563 s each on one H100.", "PBEsol stresses of the perfect crystal, for its lattice, in the DFT code (2 atoms): 5 s on 16 vCPUs (AMD EPYC).", "PBEsol single point, with a search for lower electronic states, in the DFT code, 4 runs (128 to 320 atoms): 30 to 184 s each on one H100.", "PBEsol single point, with a search for lower electronic states, in the DFT code, 3 runs (128 to 320 atoms): 19 to 124 s each on one H200.", "RPBE stresses of the perfect crystal, for its lattice, in the DFT code (2 atoms): 7 s on 16 vCPUs (AMD EPYC).", "RPBE single point, with a search for lower electronic states, in the DFT code, 5 runs (128 to 320 atoms): 23 to 235 s each on one H100.", "r²SCAN relaxation, 2 runs (320 atoms): 22 to 61 s each on one H200.", "r²SCAN relaxation, 11 runs (320 atoms): 377 to 1,085 s each on 16 vCPUs (AMD EPYC, AMD EPYC 9755, Intel Xeon).", "r²SCAN single point, with a search for lower electronic states, in the DFT code, 2 runs (320 atoms): 98 to 514 s each on one H200.", "r²SCAN relaxation, 5 runs (320 atoms): 47 to 110 s each on one H100.", "RPBE single point, with a search for lower electronic states, in the DFT code, 2 runs (320 atoms): 40 to 150 s each on one H200."]}